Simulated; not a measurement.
{"formula": "ZnAu2(CN)8·8H2O", "space_group": "P-1", "property": "Seebeck coefficient against doping and temperature", "of": {"carriers": "holes"}, "method": {"name": "Boltzmann equation at a constant relaxation time, on HSE06's bands with spin–orbit coupling, as our own script fitted them to its levels and r²SCAN's", "program": "The DFT code and BoltzTraP2 26.3.1", "known_error": "In our only tests with gaps over 1 eV in r²SCAN, on three oxides and TiCoSb, whose gaps reach 2.2 eV, it fell short of all 14 measured coefficients, typically by a third. Our checks add no k-points between the lines that a note describes, so a value can occasionally be off by several times what they show, above all where many bands cross near an edge, as in a supercell."}, "notes": ["Each mass is that of one parabolic band with as many holes and the same conductivity or Seebeck coefficient.", "While one sign of carrier conducts, the coefficient depends on how the relaxation time changes with energy, and not on its length. The second set of values has scattering in proportion to the density of states, which in doped crystals missed measurements by more, nearly always falling short, and sometimes had the wrong sign.", "The highest power factor is sought among the dopings of 10¹⁷ to 10²¹ per cm³ that give the coefficient the carriers' own sign, and leave the Fermi level within 0.5 eV of the gap.", "Doping only moves the Fermi level in the static crystal's bands, which is crude at 10²¹ per cm³. Phonon drag and polarons are left out, and whether the crystal can be so doped or so heated isn't calculated.", "The remaining notes are on the crystal's structure and ground state.", "In our tests on compounds of Rh, Ir, Pd, Pt or Au with oxygen or a halogen, the gap in r²SCAN+rVV10 was typically 30 to 50% narrower than HSE06's, which may itself be too wide."], "caution": "Some of these results are doubtful; see the notes after them.", "values": {"net_doping_per_cm3": [1e+18, 1e+19, 1e+20, 1e+21], "seebeck_coefficient_microvolt_per_K": {"300 K": [714, 516, 316, 97], "600 K": [716, 518, 318, 97], "900 K": [721, 523, 323, 106]}, "seebeck_coefficient_with_scattering_by_density_of_states_microvolt_per_K": {"300 K": [724, 525, 325, 105], "600 K": [720, 521, 321, 100], "900 K": [723, 524, 324, 107]}, "seebeck_coefficient_by_axis_microvolt_per_K": {"best conducting": {"300 K": [718, 519, 319, 100], "600 K": [718, 519, 319, 98], "900 K": [720, 521, 321, 102]}, "second": {"300 K": [673, 474, 274, 55], "600 K": [694, 496, 296, 77], "900 K": [714, 516, 316, 107]}, "third": {"300 K": [null, null, null, null], "600 K": [null, null, null, null], "900 K": [null, null, null, null]}}, "conductivity_over_relaxation_time_1e18_per_ohm_m_s": {"300 K": [0.0011, 0.011, 0.11, 0.9], "600 K": [0.00067, 0.0066, 0.065, 0.52], "900 K": [0.00047, 0.0046, 0.045, 0.36]}, "conductivity_over_relaxation_time_by_axis_1e18_per_ohm_m_s": {"best conducting": {"300 K": [0.0031, 0.031, 0.3, 2.6], "600 K": [0.0019, 0.019, 0.18, 1.5], "900 K": [0.0013, 0.013, 0.13, 1.0]}, "second": {"300 K": [0.00023, 0.0023, 0.022, 0.14], "600 K": [0.00011, 0.0011, 0.01, 0.072], "900 K": [6.9e-05, 0.00069, 0.0067, 0.049]}, "third": {"300 K": [null, null, null, null], "600 K": [null, null, null, null], "900 K": [null, null, null, null]}}, "fermi_level_below_the_valence_band_top_eV": {"300 K": [-0.18, -0.12, -0.06, 0.01], "600 K": [-0.39, -0.27, -0.15, -0.01], "900 K": [-0.6, -0.42, -0.24, -0.04]}, "conductivity_mass_in_electron_masses": {"300 K": [25, 25, 26, 31], "600 K": [42, 42, 43, 55], "900 K": [61, 61, 62, 79]}, "seebeck_mass_in_electron_masses": {"300 K": [5.5, 5.5, 5.4, 3.5], "600 K": [2.8, 2.8, 2.7, 1.7], "900 K": [1.9, 1.9, 1.9, 1.3]}, "highest_power_factor_over_relaxation_time_1e10_W_per_m_K2_s": {"300 K": 1.5, "600 K": 0.9, "900 K": 0.66}, "doping_at_that_power_factor_per_cm3": {"300 K": 4e+20, "600 K": 4e+20, "900 K": 4e+20}, "seebeck_coefficient_at_that_power_factor_microvolt_per_K": {"300 K": 201, "600 K": 203, "900 K": 205}, "gap_of_these_bands_eV": 5.56}, "structure": {"cell": {"a": 6.369, "b": 8.289, "c": 10.159, "alpha": 93.61, "beta": 104.9, "gamma": 99.47}, "sites": [["Zn", "1a", 0, 0, 0], ["Au", "1f", 0.5, 0, 0.5], ["Au", "1g", 0, 0.5, 0.5], ["C", "2i", 0.01, 0.4241, 0.6832], ["C", "2i", 0.0967, 0.7309, 0.5893], ["C", "2i", 0.3233, 0.0063, 0.3081], ["C", "2i", 0.4531, 0.2246, 0.5519], ["O", "2i", 0.0151, 0.2547, 0.0304], ["O", "2i", 0.2613, 0.0285, 0.9123], ["O", "2i", 0.3974, 0.4476, 0.163], ["O", "2i", 0.4154, 0.7034, 0.0027], ["N", "2i", 0.0215, 0.3826, 0.7906], ["N", "2i", 0.1523, 0.8645, 0.642], ["N", "2i", 0.2242, 0.0099, 0.1966], ["N", "2i", 0.4291, 0.3553, 0.5834], ["H", "2i", 0.0195, 0.3016, 0.9439], ["H", "2i", 0.1461, 0.3202, 0.0986], ["H", "2i", 0.2307, -0.0051, 0.8148], ["H", "2i", 0.2672, 0.7299, 0.9752], ["H", "2i", 0.3834, 0.1248, 0.9384], ["H", "2i", 0.4051, 0.6181, 0.0651], ["H", "2i", 0.4702, 0.4932, 0.2576], ["H", "2i", 0.4975, 0.3906, 0.1259]], "relaxed_in": "r²SCAN+rVV10", "starting_structure": "a measured one from the Crystallography Open Database"}, "ground_state": {"method": "r²SCAN+rVV10", "program": "dft", "energy_above_hull_meV_per_atom": 298, "magnetic_order": "none"}, "notes_on_the_results": {"notes": ["The holes are so heavy that they may hop rather than move in bands, which the calculation assumes.", "The bands are r²SCAN's, corrected by a fit to HSE06's own levels at 49 k-points. Near the edges the fit misses a point that is left out of it by about 15 meV, on average.", "The bands have a gap of 5.56 eV, against a gap of 4.00 eV in r²SCAN with spin–orbit coupling.", "Within 0.3 eV of their top, the valence bands have maxima at the zone-boundary point k = (−0.5, 0.5, 0.5) (one valley). Here k is in the reciprocal axes of the conventional cell. Valleys with a barrier of under 15 meV between them count as one. Where two bands cross, the interpolation can make the crossing look like a valley.", "The sums count the calculated bands' states within 1.2 eV of the band edges, with BoltzTraP2's limit on the Fermi function's argument (fd._FD_XMAX) set to 60. For the second set, our script finds the mean squared velocity at each energy in bins of 0.005 meV, on up to eight randomly shifted k-meshes.", "BoltzTraP2 interpolated the bands from 362 k-points that symmetry leaves distinct, and misses further points near the edges by about 1 meV. The crystal's lattice planes lie up to 9.8 Å apart, so each k-point near a band edge was put on a line of 12 across the zone, at right angles to those planes. As a check, the sums were repeated with lines of half as many, and with a Fourier series that is smoother from one line to the next, each time with other random shifts. That changes the given tables of Seebeck coefficients and conductivities by 2% or less, with a coefficient's size taken as at least 86 μV/K and at most 500. The values along an axis are null wherever it conducts under 2% as well as the best, since the fit's errors of a few meV can exceed the bands' own dispersion along it.", "The values without an axis are for grains of all orientations side by side. In so low a symmetry the axes are the conductivity's principal ones, which are found anew at each doping and temperature. It can conduct under 5% as well along the second and along the third as it does at best, so the coefficient there is of little use.", "The remaining notes are on the crystal's structure and ground state.", "Its volume ends 6% smaller than in the measured structure from which it began. The calculation leaves out thermal and zero-point expansion."]}, "run_times": {"this_property": ["r²SCAN single point, 2 runs (43 atoms): 9 s (24 k-points) and 25 s (90 k-points) on 16 vCPUs (AMD EPYC).", "r²SCAN single point with band energies, 3 runs (43 atoms, 24 k-points): from 15 s (bands at 30 k-points) to 24 s (bands at 62 k-points) on 16 vCPUs (AMD EPYC), summing to 63 s.", "r²SCAN+SOC single point with band energies, 5 runs (43 atoms, 24 k-points): from 33 s (bands at 7 k-points) to 3.5 min (bands at 46 k-points) on 16 vCPUs (Intel Xeon), summing to 8.6 min.", "Gaussian-process model of a hybrid's correction to the bands, 4 runs: 1 to 3 s each on 4 vCPUs (AMD EPYC), summing to 8 s.", "HSE06+SOC single point with band energies, 7 runs (43 atoms, 12 k-points, bands at 6 k-points, light settings): 2.1 to 2.8 min each on 32 vCPUs (Intel Xeon), summing to 17 min.", "r²SCAN+SOC single point with band energies, 3 runs (43 atoms, 24 k-points, bands at 74 k-points): 2.6 to 12 min each on 16 vCPUs (Intel Xeon), summing to 21 min.", "BoltzTraP2, band interpolation and Boltzmann transport, 3 runs (43 atoms, 17 bands): from 22 s (362 irreducible k-points) to 26 s (182 irreducible k-points) on 4 vCPUs (AMD EPYC), summing to 70 s.", "BoltzTraP2, band interpolation and search for valleys (43 atoms, 17 bands, 146 irreducible k-points): 4 s on 4 vCPUs (AMD EPYC).", "Together these used 17 vCPU-hours."]}}